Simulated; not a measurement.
{"formula": "Nb2O2(SO4)3", "space_group": "Pna2_1", "property": "relaxed structure and formation energy", "method": {"name": "r²SCAN", "program": "dft", "known_error": "On oxides and halides in our tests, it missed measured formation enthalpies by 0.07 eV per atom and volumes by 1% on average. Its competing phases and elements may have used any of our builds. Put on one zero, their energies agreed within 0.13 meV per atom in nine of ten, but about one magnetic run in fifty ended in another state."}, "notes": ["A learned potential took the relaxation's first steps, and DFT finished it. No distortion of lower symmetry was looked for, except any that an order of spins or orbitals brings, so the crystal may be unstable against one.", "The hull is built from a list of measured and predicted phases of these elements, in the same method. Most of those were relaxed by a learned potential and then loosely by DFT, which in a few left the potential's cell as it was.", "In our tests the cohesive energies of 22 transition metals missed by 0.4 eV per atom on average, and a compound carries its elements' errors in proportion.", "A label such as Nb1 counts that element's sites, in the structure's order.", "The formation energy is relative to bcc Nb, orthorhombic S₈ and O₂ molecules.", "Our list of phases has no other structure of this formula, so none was compared.", "In a wide-gap oxide of Ti, V, Nb, Ta, Mo or W, the gap in r²SCAN is typically 0 to 15% below the measured edge of absorption, by our tests."], "values": {"formation_energy_eV_per_atom": -1.872, "energy_above_hull_meV_per_atom": 0, "cohesive_energy_eV_per_atom": 5.11, "band_gap_eV": 3.54, "gap_is_direct": false, "least_direct_gap_eV": 3.56, "density_g_per_cm3": 3.27, "volume_Å3_per_atom": 13.54, "magnetic_order": "none", "dimensions_of_bonding": 3, "is_polar": true, "nearest_neighbours_Å": {"S–O": 1.42, "Nb–O": 1.68}, "neighbours": {"Nb1 and Nb2": "6 O (1 at 1.68, 4 at 1.98 to 2.08 and 1 at 2.34 to 2.47 Å) [NbO₆ octahedron, uneven bonds, angles 79 to 100°]", "S1, S2 and S3": "4 O at 1.42 to 1.53 Å", "O1, O2, O3, O8, O9, O10, O11 and O14": "1 S at 1.48 to 1.53 Å and 1 Nb at 1.98 to 2.08 Å (S–O–Nb 141 to 164°)", "O4 and O6": "1 S at 1.44 to 1.46 Å and 1 Nb at 2.34 to 2.47 Å (S–O–Nb 143 to 167°)", "O5 and O7": "1 Nb at 1.68 Å", "O12 and O13": "1 S at 1.42 Å"}, "lowest_mixture_of_other_formulas": [{"formula": "Nb8O13(SO4)8", "space_group": "R-3", "share_of_atoms": 0.803, "formation_energy_eV_per_atom": -1.99, "structure_is_from": "the Materials Project"}, {"formula": "SO3", "space_group": "P2_1/c", "share_of_atoms": 0.158, "formation_energy_eV_per_atom": -1.117, "structure_is_from": "the Materials Project"}, {"formula": "SO2", "space_group": "Aea2", "share_of_atoms": 0.04, "formation_energy_eV_per_atom": -1.039, "structure_is_from": "the Materials Project"}], "energy_above_that_mixture_meV_per_atom": -58}, "measured": ["Measured at 153 K: a = 9.959 Å, b = 11.798 Å and c = 8.607 Å (Betke and Wickleder, Inorganic Chemistry, 2011; COD 4324292). The relaxed volume is 1.8% larger. In the measured cell, the relaxed fractional coordinates put every atom within 0.07 Å of its measured place.", "Measured: volume 13.31 Å³/atom (153 K, diffraction)."], "structure": {"cell": {"a": 9.964, "b": 11.889, "c": 8.686}, "sites": [["Nb", "4a", 0.0646, 0.1242, 0], ["Nb", "4a", 0.1193, 0.6205, 0.0459], ["S", "4a", 0.0542, 0.1392, 0.4323], ["S", "4a", 0.1675, 0.496, 0.6546], ["S", "4a", 0.2413, 0.3562, 0.1101], ["O", "4a", 0.0074, 0.0389, 0.5185], ["O", "4a", 0.0386, 0.7667, 0.9661], ["O", "4a", 0.0533, 0.4615, 0.5463], ["O", "4a", 0.0581, 0.1161, 0.2694], ["O", "4a", 0.0691, 0.1312, 0.8069], ["O", "4a", 0.1141, 0.5739, 0.7689], ["O", "4a", 0.1234, 0.6497, 0.2348], ["O", "4a", 0.1282, 0.8218, 0.5386], ["O", "4a", 0.137, 0.281, 0.0421], ["O", "4a", 0.1869, 0.1733, 0.4917], ["O", "4a", 0.2121, 0.4693, 0.0445], ["O", "4a", 0.2368, 0.3996, 0.7109], ["O", "4a", 0.2425, 0.3546, 0.2736], ["O", "4a", 0.2459, 0.0627, 0.0427]], "relaxed_in": "r²SCAN", "before_relaxation": {"source": "a measured one from the Crystallography Open Database", "space_group": "Pna2_1", "cell": {"a": 9.959, "b": 11.798, "c": 8.607}, "sites": [["Nb", "4a", 0.0634, 0.125, 0], ["Nb", "4a", 0.1196, 0.6202, 0.0378], ["S", "4a", 0.0542, 0.1387, 0.4285], ["S", "4a", 0.1669, 0.4963, 0.6481], ["S", "4a", 0.2408, 0.3572, 0.11], ["O", "4a", 0.0076, 0.0392, 0.5176], ["O", "4a", 0.04, 0.7669, 0.958], ["O", "4a", 0.0518, 0.4635, 0.5385], ["O", "4a", 0.0601, 0.1118, 0.2662], ["O", "4a", 0.0666, 0.1353, 0.8043], ["O", "4a", 0.1147, 0.5744, 0.7655], ["O", "4a", 0.1224, 0.6509, 0.2291], ["O", "4a", 0.1294, 0.8197, 0.5387], ["O", "4a", 0.135, 0.2818, 0.0448], ["O", "4a", 0.1859, 0.174, 0.4892], ["O", "4a", 0.2142, 0.4689, 0.0386], ["O", "4a", 0.2358, 0.3996, 0.7037], ["O", "4a", 0.2412, 0.3592, 0.2734], ["O", "4a", 0.2467, 0.0634, 0.0353]]}}, "notes_on_the_results": {"notes": ["Through its 6 O, each Nb shares corners with 5 S. Through its 4 O, S1 shares corners with 4 Nb. Through their 4 O, S2 and S3 each share corners with 3 Nb.", "The relaxed crystal is itself among the listed phases, one from the Materials Project, and the Materials Project or the COD lists a sample in its space group.", "No moments survive from a start with parallel spins.", "The band gap is indirect, from the zone-boundary point k = (0, 0, 0.5) to a point near k = (0.39, 0.06, 0.04). The least direct gap lies at a point near k = (0.33, 0, 0.42). Here k is in the reciprocal axes of the conventional cell."]}, "run_times": {"relaxation_and_ground_state": ["The learned potential PET-MAD, first guess at the structure, which DFT may not use (76 atoms): 22 s on 4 vCPUs (Intel Xeon).", "r²SCAN single point, 2 runs (76 atoms): 48 s (12 k-points, spin-polarised) and 73 s (54 k-points) on 16 vCPUs (AMD EPYC).", "r²SCAN relaxation (76 atoms, 12 k-points, 6 steps): 53 s on 16 vCPUs (AMD EPYC).", "r²SCAN single point with band energies, 2 runs (76 atoms, 12 k-points): 52 s (bands at 18 k-points) and 1.8 min (bands at 49 k-points) on 16 vCPUs (AMD EPYC).", "Together these used 90 vCPU-minutes."]}}